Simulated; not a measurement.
{"material": "amorphous Sn₅₂Ga₄₀Zn₈ oxide", "family": "amorphous oxide semiconductors", "design": {"base": "Sn", "second": "Zn", "second_percent": 8, "third": "Ga", "third_percent": 40, "fourth": null, "fourth_percent": 0}, "nominal_atomic_percent": {"Ga": 14.71, "O": 63.24, "Sn": 19.12, "Zn": 2.94}, "method": "One cell of this glass, which learned potentials quenched from the melt and DFT then relaxed. One cell's values scatter about the glass's. Springs kept the hot anions from pairing. So fast a quench leaves more disorder than a real glass has, and the composition may really crystallise or unmix. VASP then calculated the cells in r²SCAN+rVV10 at one k-point, without spin. A cell counts as relaxed if no force is over 0.15 eV/Å. A learned potential proposes how the ions follow a strain or a field, and directions in which it slides are pinned. That can leave one cell's modulus a fifth too high. The moduli are Voigt's averages, an upper bound. Neighbours are counted within 1.32 times the cation's usual distance to its three nearest anions, and their means are over the cations. The mean bond length averages each kind of bond's median. The formation energy is from the elements' crystals and molecules, whose runs had their own cutoff and k-meshes, with no correction. The electrons' responses are plain r²SCAN's. The spectrum is of independent electrons on a finer mesh, with the empty bands raised by HSE06's shift. Tauc's line is fitted where α is 30,000 to 200,000 per cm, and no gap is given where it ends well below the cells' lowest transitions. The index is at 633 nm, from ε∞ in a finite field, with that spectrum's dispersion.", "check_against_measurements": {"summary": "Against measurements on dense films and bulk glasses of oxides and oxynitrides, this method's mean error, and its root-mean-square error in a change, were: density 1% low and 5% (45 cases); Young's modulus 18% low and 21% (29 cases); index 1% high and 3% (34 cases); dielectric constant κ 3% low and 37% (76 cases); Tauc gap 13% low and 23% (31 cases, and 1 with no value). Over amorphous materials of all sorts, they were 1% high and 2% for 50 bond lengths, and 1% high and 13% for 53 coordination numbers. No formation energy or thermal conductivity was compared.", "properties": {"density": {"bar": "met", "least_change_taken_as_resolved": "12%"}, "Young's modulus": {"bar": "missed, with an error in a change of 21% (23% among films), against a bar of 11% and 64% for predicting no change", "least_change_taken_as_resolved": "26%"}, "refractive index": {"bar": "missed, with an error in a change of 4.1% among films, against a bar of 3.5% and 19% for predicting no change", "least_change_taken_as_resolved": "7%"}, "dielectric constant κ": {"bar": "missed, with an error in a change of 37% (45% among films), against a bar of 15% and 90% for predicting no change", "least_change_taken_as_resolved": "57%"}, "mean bond length": {"bar": "missed, with an error in a change of 2.7% among films, against a bar of 2% and 22% for predicting no change", "least_change_taken_as_resolved": "4%"}, "mean coordination number": {"bar": "missed, with an error in a change of 13% (15% among films), against a bar of 10% and 69% for predicting no change", "least_change_taken_as_resolved": "17%"}}}, "atoms_in_the_cell": {"Ga": 16, "O": 65, "Sn": 19, "Zn": 3}, "density_g_per_cm3": 6.157, "youngs_modulus_gpa": 116.288, "mean_coordination": 5.421, "mean_bond_length_angstrom": 2.009, "formation_energy_ev_per_atom": -1.824, "bulk_modulus_gpa": 123.662, "shear_modulus_gpa": 43.285, "failures": [], "structure_from_the_learned_potential": {"cubic_cell_side_angstrom": 10.758, "positions_angstrom": {"Ga": [[0.035, 0.796, 7.963], [1.776, 1.718, 5.872], [4.563, 0.032, 4.523], [5.613, 6.784, 9.34], [8.805, 8.729, 6.97], [1.155, 2.937, 3.214], [5.808, 6.745, 6.53], [3.923, 4.591, 0.219], [6.677, 3.83, 8.156], [3.114, 4.721, 5.884], [5.588, 9.599, 7.129], [6.764, 1.582, 3.087], [10.693, 8.507, 9.242], [2.093, 6.639, 10.216], [2.002, 10.431, 3.263], [2.868, 1.614, 0.688]], "O": [[10.574, 6.892, 3.143], [1.61, 5.9, 5.213], [7.643, 3.636, 6.549], [6.895, 6.586, 10.654], [6.169, 5.59, 7.959], [8.504, 4.017, 1.21], [6.888, 8.364, 6.066], [9.912, 5.106, 7.253], [0.568, 4.416, 2.361], [0.37, 2.44, 4.849], [3.169, 2.834, 6.489], [0.445, 6.627, 9.063], [1.662, 1.454, 2.214], [1.818, 8.002, 7.103], [2.719, 0.681, 4.667], [3.592, 3.143, 1.41], [8.543, 8.671, 2.887], [9.284, 1.493, 6.877], [5.057, 4.1, 5.052], [4.054, 6.336, 6.203], [7.726, 1.516, 9.725], [9.568, 6.469, 0.467], [2.784, 2.344, 9.547], [1.817, 8.475, 9.758], [5.346, 8.02, 8.053], [4.93, 1.605, 3.514], [9.922, 7.61, 5.881], [8.886, 7.6, 8.604], [2.141, 4.759, 10.459], [4.381, 9.187, 5.578], [6.674, 6.292, 4.86], [1.895, 0.072, 0.153], [10.47, 4.047, 9.908], [8.042, 4.157, 9.351], [0.508, 2.713, 7.427], [5.652, 3.903, 10.607], [2.081, 5.03, 7.569], [4.303, 10.474, 8.361], [6.646, 1.038, 1.397], [4.02, 6.279, 10.047], [8.889, 9.847, 5.286], [5.509, 2.44, 8.427], [9.765, 9.304, 10.731], [4.413, 0.583, 0.174], [10.224, 9.757, 7.959], [2.184, 6.936, 1.305], [3.749, 9.851, 2.719], [1.882, 0.607, 7.393], [5.872, 8.077, 2.353], [5.689, 0.525, 6.15], [0.295, 9.96, 2.584], [9.053, 4.432, 4.377], [7.111, 9.394, 0.283], [9.628, 1.632, 1.455], [1.479, 9.007, 4.484], [3.339, 6.983, 3.697], [6.316, 10.239, 3.655], [6.452, 3.643, 2.827], [2.616, 3.853, 4.036], [10.519, 1.241, 9.753], [7.754, 1.988, 4.531], [7.755, 6.242, 2.393], [7.496, 10.105, 7.711], [4.47, 8.697, 0.344], [4.733, 5.448, 1.837]], "Sn": [[0.63, 6.447, 6.875], [3.995, 7.433, 1.922], [6.943, 8.236, 4.054], [9.72, 3.377, 6.137], [3.284, 9.765, 9.928], [7.044, 4.301, 4.734], [5.572, 10.078, 1.553], [10.281, 8.65, 4.088], [10.738, 0.155, 0.839], [6.708, 4.969, 1.181], [7.735, 0.611, 6.002], [2.885, 7.854, 5.455], [9.329, 5.702, 9.283], [4.382, 3.515, 3.242], [8.236, 7.897, 0.962], [9.128, 2.648, 10.543], [1.413, 3.73, 8.91], [3.796, 1.604, 7.913], [9.572, 5.3, 2.441]], "Zn": [[7.997, 10.388, 9.611], [1.61, 6.061, 3.144], [5.944, 1.916, 10.43]]}}, "structure_relaxed_by_dft": {"cubic_cell_side_angstrom": 10.751, "positions_angstrom": {"Ga": [[0.034, 0.807, 7.961], [1.77, 1.723, 5.856], [4.569, 0.037, 4.518], [5.605, 6.794, 9.348], [8.796, 8.722, 6.968], [1.14, 2.933, 3.201], [5.804, 6.75, 6.538], [3.923, 4.58, 0.219], [6.667, 3.828, 8.165], [3.115, 4.718, 5.884], [5.593, 9.601, 7.124], [6.783, 1.585, 3.072], [10.688, 8.5, 9.234], [2.082, 6.622, 10.209], [2.002, 10.413, 3.25], [2.873, 1.603, 0.677]], "O": [[10.567, 6.9, 3.149], [1.596, 5.868, 5.208], [7.633, 3.639, 6.549], [6.902, 6.586, 10.654], [6.168, 5.593, 7.964], [8.498, 4.022, 1.217], [6.905, 8.365, 6.061], [9.888, 5.1, 7.253], [0.567, 4.419, 2.343], [0.352, 2.439, 4.837], [3.167, 2.835, 6.48], [0.436, 6.612, 9.059], [1.655, 1.447, 2.198], [1.804, 7.989, 7.1], [2.725, 0.68, 4.653], [3.613, 3.121, 1.408], [8.529, 8.673, 2.891], [9.268, 1.504, 6.883], [5.051, 4.095, 5.053], [4.047, 6.337, 6.209], [7.737, 1.514, 9.706], [9.57, 6.469, 0.473], [2.792, 2.333, 9.534], [1.82, 8.464, 9.737], [5.336, 8.023, 8.05], [4.937, 1.605, 3.499], [9.907, 7.597, 5.875], [8.866, 7.6, 8.606], [2.131, 4.735, 10.478], [4.399, 9.168, 5.561], [6.664, 6.285, 4.858], [1.896, 0.052, 0.147], [10.459, 4.045, 9.906], [8.038, 4.154, 9.352], [0.509, 2.719, 7.415], [5.659, 3.901, 10.589], [2.074, 5.02, 7.578], [4.302, 10.461, 8.346], [6.649, 1.035, 1.381], [4.004, 6.266, 10.031], [8.916, 9.867, 5.288], [5.501, 2.435, 8.417], [9.751, 9.304, 10.726], [4.417, 0.566, 0.165], [10.208, 9.76, 7.96], [2.167, 6.944, 1.309], [3.74, 9.817, 2.691], [1.886, 0.603, 7.381], [5.862, 8.068, 2.346], [5.674, 0.544, 6.143], [0.282, 9.95, 2.581], [9.048, 4.437, 4.374], [7.101, 9.384, 0.277], [9.607, 1.627, 1.467], [1.477, 8.999, 4.486], [3.342, 6.972, 3.706], [6.314, 10.229, 3.654], [6.453, 3.643, 2.828], [2.61, 3.834, 4.028], [10.535, 1.263, 9.76], [7.761, 1.992, 4.533], [7.743, 6.249, 2.407], [7.481, 10.108, 7.707], [4.475, 8.671, 0.327], [4.722, 5.448, 1.839]], "Sn": [[0.622, 6.428, 6.866], [3.976, 7.443, 1.93], [6.926, 8.218, 4.044], [9.705, 3.38, 6.132], [3.288, 9.747, 9.912], [7.038, 4.301, 4.735], [5.573, 10.069, 1.539], [10.267, 8.654, 4.091], [10.734, 0.162, 0.841], [6.701, 4.973, 1.188], [7.73, 0.616, 6.001], [2.88, 7.854, 5.457], [9.315, 5.699, 9.284], [4.381, 3.513, 3.238], [8.239, 7.9, 0.962], [9.121, 2.653, 10.546], [1.411, 3.717, 8.918], [3.8, 1.597, 7.891], [9.565, 5.311, 2.444]], "Zn": [[8.018, 10.377, 9.607], [1.613, 6.047, 3.136], [5.947, 1.91, 10.415]]}}, "run_times": ["melt and quench on the learned potential PET-MAD-S 1.6 (with VASP's single points, to correct its pressure), 6 runs (98 to 103 atoms): 2,680 to 4,796 s each on 16 vCPUs (AMD EPYC).", "r²SCAN+rVV10 relaxation in VASP, 6 runs (98 to 103 atoms): 670 to 3,891 s each on 16 vCPUs (AMD EPYC, Intel Xeon).", "r²SCAN response to a field in VASP, 4 runs (98 to 103 atoms): 1,501 to 4,433 s each on 16 vCPUs (AMD EPYC, Intel Xeon).", "r²SCAN+rVV10 force constants in VASP, 4 runs (98 to 103 atoms): 1,166 to 7,054 s each on 16 vCPUs (AMD EPYC, Intel Xeon).", "r²SCAN+rVV10 elastic constants in VASP, 6 runs (98 to 103 atoms): 1,982 to 12,379 s each on 16 vCPUs (AMD EPYC, Intel Xeon).", "HSE06 levels in VASP, 4 runs (98 to 103 atoms): 419 to 753 s each on 16 vCPUs (AMD EPYC).", "r²SCAN optical spectrum in VASP, 4 runs (98 to 103 atoms): 1,310 to 1,753 s each on 16 vCPUs (AMD EPYC, Intel Xeon)."]}